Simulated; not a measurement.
{"formula": "Pt3Cu4Au", "space_group": "I4/mmm", "property": "electric field gradients and quadrupole couplings", "method": {"name": "r²SCAN", "program": "dft", "known_error": "These runs use's own PAW data, which differ from the ground state's."}, "notes": ["The gradients are for atoms at rest. Vzz is the tensor's principal value of largest size. A coupling is the size of eQVzz/h, for the isotope's tabulated quadrupole moment Q (Stone, IAEA, INDC(NDS)-0833, 2021). A site's number counts its element's sites in the structure's order.", "Spin–orbit coupling is left out, which can move the gradients at and beside Pt and Au. In our tests it moved some heavy elements' by next to nothing, and Bi's in Bi₂Se₃ by over half."], "caution": "Some of these results are doubtful; see the notes after them.", "structure": {"cell": {"a": 3.939, "c": 14.119}, "sites": [["Pt", "2a", 0, 0, 0], ["Pt", "4e", 0, 0, 0.2492], ["Cu", "8g", 0, 0.5, 0.1267], ["Au", "2b", 0, 0, 0.5]], "relaxed_in": "r²SCAN", "starting_structure": "a calculated one from the Alexandria database"}, "values": {"sites": {"Pt1": {"Vzz_1e21_V_per_m2": 5.23, "asymmetry": 0.0}, "Pt2": {"Vzz_1e21_V_per_m2": 4.03, "asymmetry": 0.0}, "Cu": {"Vzz_1e21_V_per_m2": -0.66, "asymmetry": 0.77, "isotope": "63Cu", "quadrupole_coupling_size_MHz": 3.51, "highest_NQR_line_MHz": 1.92}, "Au": {"Vzz_1e21_V_per_m2": 14.3, "asymmetry": 0.0, "Vzz_axis": "along c", "isotope": "197Au", "quadrupole_coupling_size_MHz": 190, "highest_NQR_line_MHz": 94.8}}}, "ground_state": {"method": "r²SCAN", "program": "dft", "energy_above_hull_meV_per_atom": 13, "magnetic_order": "none"}, "notes_on_the_results": {"notes": ["By Löwdin's projections in the DFT code, Au's d orbitals hold 9.72 electrons, and dxy + dx²−y² − (dxz + dyz)/2 − dz² is −0.04, with z along the axis of Vzz. These counts move charge from anions to cations, so they compare only between sites with like neighbours, and to about 0.03 electron. A positive imbalance makes Vzz more positive, but uneven p orbitals, which aren't counted, often outweigh it.", "The gradient at Pt1 and Pt2 is what is left of large parts that cancel.", "The gradient at Au is less sure than the known error says. Those of linear gold(I) were 11 to 38% too small, and those of square-planar gold(III) up to 1.9 mm/s off, most of all where the measured one is near zero.", "At Pt1, Pt2 and Cu, a coarser mesh of k-points may change the gradient by up to a quarter, or by 0.04 × 10²¹ V/m² where it is small.", "We haven't compared a gradient at Pt1 and Pt2 with measurement, so the known error doesn't cover it.", "The remaining notes are on the crystal's structure and ground state.", "Spin–orbit coupling takes the ground state's density of states at the Fermi level from 0.36 to 0.44 per eV per atom."]}, "run_times": {"this_property": ["r²SCAN single point with electric field gradients (8 atoms, 3,888 k-points): 83 s on 4 vCPUs (Intel Xeon).", "r²SCAN single point with electric field gradients on a coarser k-mesh as a check (8 atoms, 1,728 k-points): 58 s on 4 vCPUs (Intel Xeon).", "r²SCAN single point (8 atoms, 800 k-points): 23 s on 4 vCPUs (AMD EPYC).", "Together these used 11 vCPU-minutes."]}}